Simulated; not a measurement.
{"film": "amorphous In–Zn oxide (In:Zn = 2:1)", "defect": "one added H", "method": "Plane-wave PAW DFT in VASP 6.6.1, with the potentials In_d, Ga_d_GW, Zn, O and H, at 450 eV, in a periodic amorphous cell of about 72 metal atoms, made self-consistent at the one k-point (¼, ¼, ¼). Each run begins with a rough one in PBEsol, which in a charged cell gives a BRMIX warning, as it starts from neutral atoms. Every run is a single point at a structure that r²SCAN relaxed in our DFT code, in a cell that a learned potential had quenched. A defect's structure is a minimum from a search about one site. It needn't be the lowest there, nor its charge the stable one. The cell has one defect for about 100 O, and a uniform background cancels any charge. Its O are matched to the perfect film's by the least movement, which also names any vacant site, and a distance from the defect is from the nearest of that site and its H. r²SCAN and LAK are meta-GGAs, and HSE06 is a screened hybrid. A quadrupole coupling, as NMR sees it, is C_Q = eQV_zz/h, where V_zz is the largest principal value in size of the electric field gradient at the nucleus, with the atoms at rest and no spin. η is that tensor's asymmetry, from 0 to 1, and near 1 the sign of C_Q means little. Q is 2.85783 for ²H, −25.58 for ¹⁷O, 772 for ¹¹⁵In, 107 for ⁷¹Ga and 122 for ⁶⁷Zn, in mb (Pyykkö, Mol. Phys. 116, 1328, 2018), the last good to 8%. The cores are frozen, so their polarisation is left out. The atoms described are any H, any hydroxyl's O, the nearest metal to any H on metal and, where electrons are trapped, the nearby metal or pair of metals whose spheres gain most s electrons in r²SCAN. Beside an H, those must also match the metals that hold the electrons in our DFT code. If that leaves no O or no metal, the most changed one is added, which is that within 4 Å whose 1s level the defect moves most, up or down. In, Ga and Zn count as bonded to O within 2.65, 2.35 and 2.5 Å, and to H within 2.45, 2.2 and 2.25, and H to O within 1.3.", "film's_making": "The film is modelled by 8 cubic, periodic and stoichiometric cells of 168 atoms, with no surface and no hydrogen of their own. A learned potential cooled each from a melt, at 30 K/ps from 1,900 to 700 K, at no pressure. Most compositions were cooled more slowly, but those like this one then tend to crystallise. r²SCAN relaxed the cells to zero pressure, though a cube keeps a shear stress of about 1 GPa, and aged them: it put a vacancy (neutral, and +2) or a proton at each O, or a hydride beside each metal atom, relaxed, undid that and relaxed again, and kept any form that was over 0.04 eV lower with no O–O or metal–metal bond. A wider search can still find lower ones. A sputtered or ALD film isn't made so, and its structure may differ.", "known_errors": "Against PySCF's r²SCAN with all electrons in 11 small molecules, the gradients at In, Ga and Zn were on average 10 to 12% too small with the usual potentials, and 2 to 4% with semicore ones, which free the next s and p shells. With either they were about 4% too small at O, and 3% too large at H. In four cells of amorphous InGaZnO₄, semicore potentials raised In's by 10%, Ga's by 9% and Zn's by 4%. No value here is corrected for that. In five defects' cells with the usual potentials, a cutoff of 600 eV or four k-points moved an element's in r²SCAN by under 1% on average. No larger cell was tried, and no second code has repeated a film.", "lab_check": "Against seven measured couplings of Zn, Ga and O in crystalline oxides and hydroxides, r²SCAN's median miss was 20%, which misses our bar of 15%, LAK's 20% and HSE06's 18%. r²SCAN's were 20 to 26% too small at three Ga, 43% at the one Zn, and up to 17% too large at three O. With semicore potentials, which we tried afterwards, its median miss was 18%. We found none at In or H, or in a film.", "series": "Quadrupole couplings: added H atoms in amorphous In–Zn oxide (In:Zn = 2:1)", "cell": {"name": "cell 6, site 158", "atoms_with_no_defect": "In48 Zn24 O96", "side_Å": 13.01, "film's_density_g/cm³": 6.48}, "charge": "−1", "hydrogen_is": "a hydroxyl", "atoms_within_4_Å_of_the_defect_or_described_below,_by_their_numbers_in_this_cell,_xyz_in_Å": "H 168: 0.00 0.00 0.00; O 139: -0.03 -0.61 0.78; O 158: -0.08 0.88 -1.31; In 45: -0.06 -2.47 -0.23; Zn 65: -1.82 -0.67 1.57; In 15: -1.49 2.10 -0.37; In 3: 1.90 1.78 -0.52; O 106: -2.69 0.49 0.31; O 152: 2.67 0.35 0.89; In 1: -0.92 -0.18 -2.87; O 143: 2.08 -1.96 -1.03; Zn 66: 2.08 -1.31 2.05; O 76: -1.34 -2.16 -2.01; O 150: 0.31 3.35 -0.39; O 116: -1.72 -2.66 1.34; O 117: 1.12 -2.90 1.57; O 83: -1.90 0.42 3.18; O 88: 1.60 -0.05 3.51; In 11: 2.99 1.54 -3.05", "about_this_form": ["In r²SCAN this form's highest filled level lies over the conduction edge or within 0.3 eV of it, so in a larger cell the band may take its electrons.", "Its H is bonded as at charge +1, and metals nearby trap the two further electrons. Except in Ga-rich films with no In, such forms nearly always lie over their site's form at +1 in HSE06, even with the Fermi level at the conduction edge."], "nuclei": [{"nucleus": "²H of atom 168", "is": "a hydroxyl's H", "neighbours_(and_how_many_O_each_metal_has)": "nearest O at 0.990 and 1.58 Å; its O has Zn at 1.96 Å (4 O), In at 2.12 Å (6 O)", "C_Q_MHz": {"r²SCAN": 0.209, "LAK": 0.206, "HSE06": 0.209}, "η": {"r²SCAN": 0.05, "LAK": 0.05, "HSE06": 0.05}}, {"nucleus": "¹⁷O of atom 139", "is": "a hydroxyl's O", "neighbours_(and_how_many_O_each_metal_has)": "Zn at 1.96 Å (4 O), In at 2.12 Å (6 O); H at 0.990 Å", "from_the_defect_Å": 0.99, "in_the_perfect_film": "Zn at 2.16 Å (4 O), In at 2.26 Å (6 O), In at 2.32 Å (6 O), In at 2.32 Å (6 O)", "moved_from_there_Å": 1.09, "in_the_perfect_film_in_r²SCAN": {"C_Q_MHz": -2.86, "η": 0.57}, "C_Q_MHz": {"r²SCAN": -4.08, "LAK": -4.37, "HSE06": -4.1}, "η": {"r²SCAN": 0.94, "LAK": 0.86, "HSE06": 0.96}}, {"nucleus": "¹¹⁵In of atom 3", "is": "a metal with a share of the trapped electrons", "neighbours": "O at 2.15, 2.25, 2.31 and 2.31 Å; nearest metal In at 2.77 Å", "from_the_defect_Å": 2.65, "in_the_perfect_film": "O at 2.08, 2.09, 2.26, 2.26, 2.32 and 2.51 Å; nearest metal In at 3.26 Å", "moved_from_there_Å": 0.59, "s_electrons_gained_in_r²SCAN": 0.14, "in_the_perfect_film_in_r²SCAN": {"C_Q_MHz": -308, "η": 0.29}, "C_Q_MHz": {"r²SCAN": 218, "LAK": -222, "HSE06": 235}, "η": {"r²SCAN": 0.97, "LAK": 0.99, "HSE06": 0.99}}, {"nucleus": "¹¹⁵In of atom 11", "is": "a metal with a share of the trapped electrons", "neighbours": "O at 2.12, 2.15, 2.18 and 2.20 Å; nearest metal In at 2.77 Å", "from_the_defect_Å": 4.55, "in_the_perfect_film": "O at 2.09, 2.10, 2.10, 2.14 and 2.15 Å; nearest metal Zn at 3.25 Å", "moved_from_there_Å": 0.17, "s_electrons_gained_in_r²SCAN": 0.1, "in_the_perfect_film_in_r²SCAN": {"C_Q_MHz": 133, "η": 0.49}, "C_Q_MHz": {"r²SCAN": -154, "LAK": -162, "HSE06": -168}, "η": {"r²SCAN": 0.66, "LAK": 0.56, "HSE06": 0.61}}], "other_atoms_within_4_Å": {"columns": "the atom (and its neighbours), its distance from the defect in Å, C_Q in MHz in the perfect film in r²SCAN, the same here in r²SCAN, LAK and HSE06, and η here in r²SCAN", "rows": ["O 158 (In3) 1.58 4.90 4.52 4.24 4.81 0.49", "In 45 (6 O) 2.48 -174 225 221 234 0.85", "Zn 65 (4 O) 2.49 23.7 14.4 14.8 14.7 0.66", "In 15 (5 O, was 6 O) 2.61 176 252 250 266 0.41", "O 106 (InZn3) 2.75 2.08 2.68 2.56 2.79 0.72", "O 152 (In3Zn) 2.84 3.59 3.92 3.62 4.11 0.52", "In 1 (5 O) 3.02 -219 105 102 110 0.87", "O 143 (In3Zn) 3.04 2.90 3.44 3.22 3.62 0.63", "Zn 66 (5 O) 3.20 13.4 -21.1 -21.5 -21.7 0.77", "O 76 (In4) 3.24 -2.08 -1.59 -1.54 -1.63 0.44", "O 150 (In3Zn) 3.39 2.19 -1.78 -1.72 -1.86 0.10", "O 116 (In3Zn) 3.44 -3.03 1.30 1.19 -1.44 0.99", "O 117 (In3Zn) 3.48 1.68 -2.83 -2.62 -2.98 0.96", "O 83 (In3Zn) 3.73 2.15 2.37 2.32 2.41 0.38", "O 88 (In2Zn2) 3.86 -2.92 -3.01 -2.81 -3.20 0.07"]}, "run_times": ["r²SCAN ground state, with core levels and field gradients, in VASP, 2 runs (168 to 169 atoms): 589 to 758 s each on 16 vCPUs (Intel Xeon).", "LAK ground state, with core levels and field gradients, in VASP (169 atoms): 599 s on 16 vCPUs (Intel Xeon).", "HSE06 ground state, with core levels and field gradients, in VASP (169 atoms): 2,724 s on 16 vCPUs (AMD EPYC)."]}